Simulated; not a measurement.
{"material": "amorphous Sc₀.₉Zr₀.₁O₁.₅₅ on 4H-SiC", "family": "amorphous insulators on GaN and silicon carbide", "design": {"channel": "4H-SiC", "host": "Sc", "guest": "Zr", "share": 0.1, "nitrogen": 0}, "what": "one cell of amorphous Sc₀.₉Zr₀.₁O₁.₅₅", "formula": "Sc36Zr4O62", "method": "Quenched from the melt with the learned potential PET-MAD, which also gave the vibrations, and relaxed with its cell in r²SCAN (our DFT code). The gap with vibrations is from one snapshot, so its difference from the gap at rest is noisy. A gap is at Γ. It passes over one filled level for every 20 anions, and up to as many empty ones that are spread over fewer than ten atoms. Our DFT code is version 0.2.0, and VASP is version 6.6.1, in our patched build r10. PET-MAD gives forces in two ways, as the gradient of its energy and by a quicker direct prediction, which needn't agree with it. This cell was quenched with the gradient, and the glasses in the method's own check against measurements with the direct forces. The optical permittivity is from r²SCAN in VASP.", "check_against_measurements": {"summary": "Barriers for holes were compared with 18 photoemission values from three groups, mostly of simple oxides on GaN. A change of insulator within one group's values was 0.63 eV off, against 1.03 eV for predicting no change, but among the metal oxides alone it was hardly better than predicting no change. Barriers for electrons failed the same check (1.6 eV off, no better than no change), and oxynitrides, the interface's own dipole and the other properties are unchecked.", "properties": {"barrier for holes": {"bar": "missed, with an error in a change of 0.63 eV, where 0.5 was allowed and predicting no change gives 1.03", "least_change_taken_as_resolved": "0.65 eV"}}, "failed": {"barrier for electrons": "an error in a change of 1.63 eV, against a bar of 0.50 and 1.60 for predicting no change"}}, "known_limit": "Against 12 measured cases on GaN and SiC, ten of this method's conduction edges were within about 0.8 eV, as often high as low. MgO's was about 3 eV too low, and that of an oxide of Al and Ti 1.5 eV too high. So a change in the barrier for electrons between insulators was no better than predicting none.", "caveats": ["By our own rule, a cell is partly crystallised if its cations' strongest Bragg peak is over half a perfect crystal's. Glassy ones have 0.15 to 0.4 of it, and some lie between.", "The hybrid's gaps of these glasses can miss those of real films by about 2 eV either way. Silica's is 9.9 eV against a measured 8.9 (Afanas'ev and Stesmans, 2000), and MgO's barriers on GaN are 2.3 eV for holes and 0.1 for electrons, against a measured 1.2 and 2.8 (Supardan and colleagues, 2019)."], "quench_ps": 13.8, "partly_crystallised": false, "density_g_cm3": 3.95, "optical_permittivity_zz": 4.319, "gap_ev": {"r2scan": 4.481, "hse06": 5.635, "dielectric_dependent_pbe0": 6.214, "dielectric_dependent_pbe0_with_vibrations": 5.88}, "cations": {"Sc": {"anions_around": 5.833, "median_bond_angstrom": 2.106}, "Zr": {"anions_around": 6.0, "median_bond_angstrom": 2.098}}, "largest_force_left_ev_angstrom": 0.043, "structure_from_learned_potential": {"lattice_angstrom": [[10.817, 0.0, 0.0], [0.0, 10.817, 0.0], [0.0, 0.0, 10.817]], "sites_fractional": [["Zr", 0.3879, 0.1386, 0.8106], ["O", 0.2195, 0.1966, 0.8468], ["Sc", 0.6152, 0.3834, 0.8227], ["O", 0.0014, 0.3753, 0.1982], ["Sc", 0.9225, 0.8295, 0.958], ["O", 0.4811, 0.7711, 0.6843], ["O", 0.4734, 0.513, 0.2224], ["O", 0.9191, 0.9718, 0.8282], ["O", 0.3059, 0.8594, 0.1358], ["Sc", 0.6273, 0.5244, 0.5737], ["Sc", 0.1, 0.3549, 0.8555], ["Sc", 0.4194, 0.7002, 0.1576], ["O", 0.7267, 0.2523, 0.9088], ["O", 0.7835, 0.0444, 0.0893], ["Sc", 0.6842, 0.6672, 0.0205], ["O", 0.9913, 0.7158, 0.8127], ["O", 0.7383, 0.5126, 0.9102], ["Sc", 0.801, 0.114, 0.8004], ["Sc", 0.231, 0.0493, 0.5637], ["O", 0.7826, 0.156, 0.6146], ["O", 0.0634, 0.7114, 0.5769], ["O", 0.7762, 0.5407, 0.1474], ["Sc", 0.9263, 0.477, 0.3413], ["Zr", 0.3504, 0.4923, 0.3757], ["Sc", 0.1319, 0.2507, 0.4315], ["O", 0.2752, 0.0709, 0.3857], ["Sc", 0.1986, 0.784, 0.9941], ["Sc", 0.1714, 0.7165, 0.4311], ["O", 0.2833, 0.8435, 0.5363], ["O", 0.4844, 0.9236, 0.3502], ["O", 0.9979, 0.4697, 0.7197], ["O", 0.5945, 0.6684, 0.4474], ["O", 0.0018, 0.4685, 0.9676], ["O", 0.9904, 0.365, 0.4732], ["Sc", 0.0079, 0.8533, 0.6867], ["Sc", 0.3263, 0.8562, 0.7303], ["O", 0.8133, 0.1624, 0.3483], ["Sc", 0.901, 0.3241, 0.6341], ["Sc", 0.1375, 0.5923, 0.6997], ["Sc", 0.4175, 0.3674, 0.1043], ["Sc", 0.663, 0.5828, 0.2886], ["O", 0.5252, 0.2536, 0.2084], ["Sc", 0.1845, 0.9823, 0.2505], ["O", 0.7564, 0.7571, 0.8742], ["O", 0.7269, 0.4394, 0.4018], ["Sc", 0.6385, 0.1685, 0.0612], ["Sc", 0.6488, 0.8309, 0.7343], ["Sc", 0.8821, 0.0478, 0.4747], ["Sc", 0.1093, 0.5365, 0.1084], ["O", 0.0516, 0.1025, 0.5187], ["O", 0.2492, 0.5358, 0.5332], ["O", 0.7578, 0.2852, 0.1537], ["O", 0.2506, 0.4575, 0.7817], ["O", 0.1556, 0.9636, 0.7226], ["O", 0.2889, 0.1182, 0.1484], ["O", 0.0716, 0.5974, 0.2963], ["O", 0.6042, 0.7369, 0.1921], ["O", 0.3478, 0.684, 0.349], ["O", 0.7478, 0.4239, 0.6793], ["O", 0.2544, 0.2484, 0.5725], ["O", 0.4764, 0.4273, 0.4862], ["O", 0.0885, 0.9357, 0.0016], ["Sc", 0.6988, 0.9088, 0.2006], ["Sc", 0.6702, 0.2766, 0.3355], ["O", 0.0642, 0.1302, 0.2662], ["Sc", 0.9488, 0.7538, 0.244], ["O", 0.2519, 0.3502, 0.2971], ["O", 0.5614, 0.1651, 0.4393], ["Zr", 0.4654, 0.8068, 0.4817], ["Zr", 0.1496, 0.2512, 0.1398], ["O", 0.3544, 0.9573, 0.8856], ["O", 0.6279, 0.9038, 0.5499], ["O", 0.0211, 0.1961, 0.0196], ["O", 0.8184, 0.7962, 0.1079], ["O", 0.8691, 0.8977, 0.5843], ["O", 0.2315, 0.3813, 0.0406], ["O", 0.8217, 0.9017, 0.34], ["O", 0.2772, 0.6186, 0.0586], ["O", 0.5031, 0.51, 0.7222], ["O", 0.5007, 0.6947, 0.9767], ["Sc", 0.8457, 0.5906, 0.7765], ["Sc", 0.3621, 0.3915, 0.6403], ["O", 0.8387, 0.6526, 0.3614], ["O", 0.5523, 0.0179, 0.149], ["O", 0.2517, 0.7091, 0.8184], ["O", 0.4039, 0.0312, 0.6506], ["Sc", 0.3993, 0.0027, 0.0548], ["O", 0.4901, 0.4314, 0.9568], ["Sc", 0.3946, 0.5777, 0.8765], ["Sc", 0.0766, 0.0711, 0.8723], ["Sc", 0.5914, 0.0887, 0.6043], ["Sc", 0.8375, 0.4079, 0.0342], ["O", 0.0875, 0.8488, 0.3276], ["O", 0.468, 0.1706, 0.9727], ["O", 0.0427, 0.7102, 0.073], ["O", 0.9713, 0.225, 0.7783], ["Sc", 0.4481, 0.1001, 0.3124], ["O", 0.4995, 0.2579, 0.716], ["O", 0.6415, 0.0155, 0.7788], ["Sc", 0.7677, 0.781, 0.4828], ["Sc", 0.8928, 0.1581, 0.1803], ["O", 0.742, 0.673, 0.6421]]}, "structure_after_r2scan": {"lattice_angstrom": [[10.535, 0.194, 0.055], [0.194, 10.791, -0.561], [0.055, -0.561, 11.035]], "sites_fractional": [["Zr", 0.4045, 0.1398, 0.8167], ["O", 0.224, 0.1943, 0.8561], ["Sc", 0.6285, 0.391, 0.8143], ["O", 0.0054, 0.3861, 0.1975], ["Sc", 0.8885, 0.864, 0.9739], ["O", 0.4806, 0.7738, 0.6679], ["O", 0.473, 0.507, 0.2197], ["O", 0.9074, 0.9812, 0.8339], ["O", 0.2952, 0.8547, 0.1278], ["Sc", 0.6352, 0.5313, 0.5708], ["Sc", 0.1089, 0.3558, 0.8358], ["Sc", 0.4062, 0.6941, 0.1545], ["O", 0.7271, 0.2572, 0.9144], ["O", 0.7963, 0.0263, 0.0771], ["Sc", 0.6824, 0.6638, 0.0218], ["O", 0.9935, 0.724, 0.8284], ["O", 0.7556, 0.5136, 0.9026], ["Sc", 0.7996, 0.1229, 0.7869], ["Sc", 0.221, 0.055, 0.571], ["O", 0.7766, 0.1584, 0.6089], ["O", 0.0687, 0.7066, 0.581], ["O", 0.766, 0.5317, 0.1347], ["Sc", 0.9358, 0.4812, 0.35], ["Zr", 0.3569, 0.4882, 0.376], ["Sc", 0.1419, 0.2486, 0.4324], ["O", 0.2695, 0.0676, 0.39], ["Sc", 0.167, 0.7679, 0.9815], ["Sc", 0.1627, 0.7322, 0.4276], ["O", 0.278, 0.8547, 0.532], ["O", 0.4992, 0.925, 0.3461], ["O", 0.0071, 0.4673, 0.7184], ["O", 0.5947, 0.6685, 0.4484], ["O", 0.0155, 0.4525, 0.9707], ["O", 0.9973, 0.3732, 0.4733], ["Sc", 0.9984, 0.8494, 0.6996], ["Sc", 0.317, 0.8559, 0.7238], ["O", 0.8059, 0.1499, 0.345], ["Sc", 0.9139, 0.3131, 0.6234], ["Sc", 0.1485, 0.5856, 0.6893], ["Sc", 0.4384, 0.3585, 0.0903], ["Sc", 0.6593, 0.5734, 0.282], ["O", 0.5272, 0.2478, 0.2152], ["Sc", 0.1792, 0.9809, 0.2477], ["O", 0.7411, 0.7682, 0.8794], ["O", 0.7364, 0.4443, 0.3966], ["Sc", 0.6467, 0.1535, 0.0612], ["Sc", 0.6404, 0.8408, 0.738], ["Sc", 0.8814, 0.0427, 0.4691], ["Sc", 0.112, 0.5356, 0.1115], ["O", 0.039, 0.1273, 0.5265], ["O", 0.2651, 0.5262, 0.5404], ["O", 0.7621, 0.277, 0.1556], ["O", 0.2617, 0.4549, 0.7786], ["O", 0.1447, 0.9656, 0.7217], ["O", 0.2894, 0.1068, 0.1531], ["O", 0.0792, 0.6045, 0.2991], ["O", 0.592, 0.7252, 0.1996], ["O", 0.3421, 0.6831, 0.351], ["O", 0.7571, 0.4269, 0.6674], ["O", 0.2546, 0.2486, 0.5817], ["O", 0.4936, 0.4215, 0.4757], ["O", 0.0788, 0.9383, 0.0013], ["Sc", 0.6701, 0.8968, 0.2247], ["Sc", 0.6635, 0.2774, 0.3447], ["O", 0.0667, 0.1411, 0.2691], ["Sc", 0.9375, 0.7557, 0.2462], ["O", 0.2539, 0.3401, 0.315], ["O", 0.5521, 0.1673, 0.4405], ["Zr", 0.4652, 0.8154, 0.4765], ["Zr", 0.1537, 0.2534, 0.1453], ["O", 0.3708, 0.9624, 0.8718], ["O", 0.6281, 0.9065, 0.5537], ["O", 0.0151, 0.1938, 0.0315], ["O", 0.8013, 0.7916, 0.1154], ["O", 0.8796, 0.9051, 0.5818], ["O", 0.251, 0.3808, 0.0731], ["O", 0.8095, 0.8937, 0.3482], ["O", 0.2707, 0.6141, 0.0381], ["O", 0.5125, 0.5119, 0.72], ["O", 0.4953, 0.7014, 0.9836], ["Sc", 0.8513, 0.5962, 0.7772], ["Sc", 0.378, 0.3849, 0.6314], ["O", 0.8373, 0.6517, 0.3543], ["O", 0.5507, 0.0103, 0.1409], ["O", 0.2553, 0.7108, 0.8091], ["O", 0.3996, 0.0337, 0.6476], ["Sc", 0.3956, 0.9835, 0.0468], ["O", 0.4977, 0.4372, 0.9488], ["Sc", 0.3941, 0.5773, 0.876], ["Sc", 0.0732, 0.075, 0.8809], ["Sc", 0.5847, 0.0953, 0.5963], ["Sc", 0.8449, 0.3898, 0.0293], ["O", 0.0746, 0.8645, 0.3345], ["O", 0.4709, 0.1764, 0.9852], ["O", 0.0333, 0.7079, 0.0843], ["O", 0.9715, 0.2265, 0.7785], ["Sc", 0.4416, 0.102, 0.307], ["O", 0.5062, 0.2567, 0.7161], ["O", 0.6296, 0.0319, 0.7791], ["Sc", 0.7704, 0.7802, 0.489], ["Sc", 0.8948, 0.1485, 0.1814], ["O", 0.7531, 0.682, 0.643]]}, "run_times": ["r²SCAN and HSE06 on the channel's crystal in our DFT code (8 atoms): 8 s on 16 vCPUs (Intel Xeon).", "melt and quench of the insulator on the channel with PET-MAD, 10 runs (282 atoms): 1,263 to 1,778 s each on 16 vCPUs (AMD EPYC).", "r²SCAN relaxation of the stack in our DFT code, 10 runs (378 atoms): 177 to 737 s each on 16 vCPUs (AMD EPYC, Intel Xeon).", "melt, quench and vibrations of the glass with PET-MAD, on its energy's gradient, 6 runs (102 atoms): 2,835 to 3,327 s each on 4 vCPUs (AMD EPYC).", "r²SCAN relaxation of the glass in our DFT code, 6 runs (102 atoms): 79 to 308 s each on 16 vCPUs (AMD EPYC, Intel Xeon).", "levels of the glass in our DFT code, once with HSE06 and twice with dielectric-dependent PBE0, 6 runs (102 atoms): 194 to 347 s each on 16 vCPUs (AMD EPYC, Intel Xeon)."]}